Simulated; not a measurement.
{"step": "SiH3CH3* → CH3* + SiH3*", "covered_by": "Si*, 18 in the cell, or 15.6 a nm²", "face": "NiSi₂(111)", "about": "Part of a network of reactions for the thermal atomic layer deposition of NiSi2 on itself. The slab was cut from the crystal at rev-vdW-DF2's lattice (a = 5.437 Å), and is 10.9 Å thick, with its lowest 50% of atoms held and Si outermost. In rev-vdW-DF2 it had the lowest surface energy of 18 endings of 9 low-index faces that aren't polar, each in its smallest cell, at chemical potentials midway between those of the film's equilibria with its two neighbouring solids. In rev-vdW-DF2's tests of this slab with Cl, CO and an adatom, a finer k-mesh than the energies' moved an energy of adsorption by up to 0.02 eV (2.5%), a wider cell (where the site was the same) by 0.009 eV (1.1%), and more held layers by 0.01 eV (1.2%), where the percentages are of those energies' mean size.", "method": "Plane-wave PAW DFT in our DFT code. rev-vdW-DF2 made the structures and vibrations, from starts that learned potentials proposed, and r²SCAN+rVV10, optB88-vdW and RPBE are single points on those structures. optB88-vdW is close kin to rev-vdW-DF2, so their agreement shows little. RPBE has no dispersion, so it binds large fragments too weakly, to the slab and to each other. A star marks what is adsorbed. Energies are electronic, with no zero-point energy unless they say so. PET-MAD ran with D3 dispersion. The slab is Ni36Si72, with its lowest 54 atoms held, in a cell of 1.15 nm² by 32.5 Å, with a dipole correction. Its k-mesh is 2×2 shifted for structures and 3×3 shifted for energies, which are extrapolated from a Gaussian smearing of 0.2 eV. Each energy had a search for lower electronic states. rev-vdW-DF2's also tested for a magnet, and the other methods have spin only where it found one. In a bond or a structure the slab's atoms are marked (s) and the layer's (l), and z is from the slab's highest atom under the layer alone. Atoms count as bonded within 1.22 times the sum of their covalent radii plus 0.1 Å, and hollows of different stacking aren't told apart. Wavenumbers are with the slab held still, so by the reduced mass the stretch of a bond to one of its atoms is too low, by up to about half where that atom is much the lighter. The layer is held still too, so the stretch of a heavy atom's bond to one of its light atoms can be several times too low. The layer serves as the surface. Its atoms stay near their places in the lowest arrangement found in which all touch the slab, and none of the slab's moves by over about 1.8 Å. Each energy is taken against that layer alone. Whatever the equation names is added to the whole layer. Whether such a layer would form, or last at a process's temperature, isn't tested here. Each reactant and product is at its lowest found, in a cell of its own with the whole layer. But SiH3CH3* was sought by landing the free molecule, so a lower form may lie behind a barrier. A path may pass through such a form, and the values still count from the given one.", "the_layer_alone_in_rev-vdW-DF2": {"copies_by_their_bonds": {"Si to 1 Ni and 3 Si": 9, "Si to 1 Si": 9}, "contacts_of_bonding_length_between_copies": {"Si–Si": 27}}, "search": "The learned potential PET-MAD began 18 scans and 40 guesses with the bonds half made, and refined the lowest. DFT tried 3 of its lowest paths, and a lower one may exist. Moves between sites are taken to be faster than the step.", "known_errors": ["Against 15 barriers of small molecules on Ru, Rh, Ir and NiAl, derived from measurements (three are those of functionals that match molecular beams, one of them RPBE), the mean absolute error was 0.41 eV (46% of the mean size) in rev-vdW-DF2, 0.50 (55%) in r²SCAN+rVV10, 0.35 (39%) in optB88-vdW and 0.16 (18%) in RPBE. On average rev-vdW-DF2 put the 7 from the gas 0.56 eV (77%) too low, the 5 splittings on the surface 0.29 eV (31%) too low and the 3 recombinations 0.28 eV (22%) too high. In rev-vdW-DF2, 29 differences between them of over 0.2 eV (0.87 on average) were 58% off, and 86% had the right sign. So rev-vdW-DF2 missed our pass mark (0.2 eV and 25%, with differences under 50% off and 85% right in sign). RPBE met it. Trends between faces are barely tested. No measured case had a halogen, a precursor or a large ligand, or was on Mo or a silicide.", "That check is of clean faces. Among spectators only two values were checked, water's binding among O on Ru and CO's barrier to burning among O on Rh (with 0.44 of a layer, against the measured 0.5), and the mean absolute error was 0.18 eV (20% of the mean size) in rev-vdW-DF2, 0.33 (37%) in r²SCAN+rVV10, 0.18 (21%) in optB88-vdW and 0.27 (30%) in RPBE. These are too few for a pass.", "A lower arrangement may exist. A fragment that is no step's reactant has seldom had such a start.", "Of 161 random states and tops on covered faces, a search twice as long from another seed found one lower by over 0.1 eV for 29 (18%), by 1.12 eV at most, and only a higher one for 25. It found one for 1 of the 2 that had none.", "In 14 random cases with no spin in the narrower cells, VASP's r²SCAN+rVV10 gave the saddles' heights over their two ends within 0.008 eV of this program's on average (1.0% of their mean size), and 0.04 eV at worst."], "outcome": "The top is a saddle that was converged on DFT's forces, with a negative curvature along its mode. DFT relaxations from its two sides gave the structures before and after it. Those could stop at 0.05 eV/Å, so either may be a shelf and no true minimum.", "top_above_the_reactants_eV": {"covered": {"rev-vdW-DF2": 1.76, "r²SCAN+rVV10": 1.86, "optB88-vdW": 1.81, "RPBE": 2.06, "range": "0.30 eV, 16% of their mean size (0.10 eV without RPBE)"}, "clean": {"rev-vdW-DF2": 1.59, "r²SCAN+rVV10": 1.58, "optB88-vdW": 1.68, "RPBE": 1.82}}, "top_above_the_free_molecule_eV": {"covered": {"r²SCAN+rVV10": 1.62, "optB88-vdW": 1.51, "RPBE": 2.2, "signs": "agree"}, "clean": {"rev-vdW-DF2": 1.31, "r²SCAN+rVV10": 1.3, "optB88-vdW": 1.33, "RPBE": 1.96}}, "top_above_the_products_eV": {"covered": {"r²SCAN+rVV10": 3.61, "optB88-vdW": 3.69, "RPBE": 3.49}, "clean": {"rev-vdW-DF2": 2.45, "r²SCAN+rVV10": 2.67, "optB88-vdW": 2.51, "RPBE": 2.49}}, "reaction_energy_eV": {"covered": {"r²SCAN+rVV10": -1.74, "optB88-vdW": -1.88, "RPBE": -1.43, "signs": "agree"}, "clean": {"rev-vdW-DF2": -0.86, "r²SCAN+rVV10": -1.09, "optB88-vdW": -0.84, "RPBE": -0.67}}, "rise_of_the_top_from_the_clean_face_eV": {"rev-vdW-DF2": 0.2, "r²SCAN+rVV10": 0.32, "optB88-vdW": 0.17, "RPBE": 0.24, "range": "0.15 eV, 65% of their mean size (0.15 eV without RPBE)", "signs": "agree"}, "rates": {"about": "By transition-state theory, at kT/h over the highest in free energy of the top and the two sides, with no tunnelling, diffusion or count of equivalent paths. Where two fragments meet, a constant is per site, and is to be multiplied by both coverages. The adsorbate's atoms vibrate harmonically on a rigid slab, with imaginary modes and those under 50 cm⁻¹ raised to that, which understates the entropy of what is loosely bound. They leave out the layer's own vibrations and the entropy of its arrangements.", "°C": [200, 300, 400], "forward": {"rev-vdW-DF2_zero_point_change_to_the_top_eV": -0.06, "rev-vdW-DF2_prefactor_over_the_top_at_300_°C_per_s": "1.6e+11", "log10_rate_constant_per_s": {"rev-vdW-DF2": [-6.9, -3.7, -1.5], "r²SCAN+rVV10": [-8.0, -4.6, -2.3], "optB88-vdW": [-7.4, -4.1, -1.8], "RPBE": [-10.1, -6.3, -3.7], "range": [3.2, 2.6, 2.2], "range_without_RPBE": [1.1, 0.9, 0.8]}}, "backward": {"rev-vdW-DF2_zero_point_change_to_the_top_eV": -0.05, "rev-vdW-DF2_prefactor_over_the_top_at_300_°C_per_s": "1.6e+12", "log10_rate_constant_per_s": {"rev-vdW-DF2": [-22.1, -16.1, -11.9], "r²SCAN+rVV10": [-25.7, -19.0, -14.4], "optB88-vdW": [-26.6, -19.8, -15.0], "RPBE": [-24.4, -18.0, -13.5], "range": [4.5, 3.7, 3.1], "range_without_RPBE": [4.5, 3.7, 3.1]}}, "from_the_gas": {"about": "Of an ideal gas that is trapped at every collision, and then either leaves or takes this step, on 15 sites a nm².", "collisions_per_site_and_s_at_10_Pa": [12000.0, 11000.0, 10000.0], "log10_chance_per_collision": {"rev-vdW-DF2": [-19.3, -16.4, -14.3], "r²SCAN+rVV10": [-20.4, -17.3, -15.1], "optB88-vdW": [-19.2, -16.3, -14.2], "RPBE": [-26.6, -22.4, -19.4], "range": [7.4, 6.1, 5.2], "range_without_RPBE": [1.2, 1.0, 0.9]}}}, "in_rev-vdW-DF2": {"apart": {"SiH3CH3*": "no bond to the slab", "CH3*": "C to 1 Si", "SiH3*": "Si to 1 Si"}, "along_the_path": {"before": {"eV_against_the_top_on_the_structures_mesh": -1.72, "parting_C1–Si5_Å": 1.88, "bonded": "no bond to the slab"}, "top": {"eV_against_the_top_on_the_structures_mesh": 0.0, "parting_C1–Si5_Å": 2.3, "bonded": "Si to 1 Si"}, "after": {"eV_against_the_top_on_the_structures_mesh": -2.27, "parting_C1–Si5_Å": 3.81, "bonded": "C to 1 Si; Si to 1 Si"}}, "at_the_top": {"bonds_to_the_slab_Å": {"Si5–Si(l)": [2.52]}, "own_bonds_Å": {"C1–H2": 1.09, "C1–H3": 1.09, "C1–H4": 1.09, "C1–Si5": 2.3, "Si5–H6": 1.53, "Si5–H7": 1.5, "Si5–H8": 1.5}, "bader_charge_e": -0.1, "bader_charges_e": {"C1": -0.42, "H2": 0.03, "H3": 0.04, "H4": 0.05, "Si5": 2.1, "H6": -0.63, "H7": -0.64, "H8": -0.64}, "work_function_eV": {"the_layer_alone": 4.77, "with_it": 4.71}, "wavenumbers_cm-1": "513i 53 90 141 147 182 233 319 509 519 679 725 800 869 917 981 1282 1368 1903 2093 2123 2954 3120 3151", "structure_Å": "C1 0.00 0.00 4.69; H2 -0.13 -0.83 4.00; H3 -0.06 1.04 4.39; H4 0.56 -0.22 5.60; Si5 -2.26 -0.02 5.13; H6 -3.78 -0.01 4.95; H7 -2.10 -1.34 5.82; H8 -2.09 1.17 6.03; Si(l) -2.26 0.27 2.63"}}, "notes": ["SiH3CH3* is taken as it lands from the gas, with no full bond from its Si to the slab. A form with one may be much lower, and may be the one in which it lands on another face.", "The two faces' tops are bound in unlike ways, so their difference includes a change of path.", "In RPBE the reactant lies above the free molecule at this structure, so barriers and rates from that state mean little there."], "notes_on_the_results": {"doubts": ["CH3* moves an atom of the slab or the layer by 1.42 Å, so it doesn't simply lie on the face as that was cut.", "SiH3* moves an atom of the slab or the layer by 1.41 Å, so it doesn't simply lie on the face as that was cut."]}, "run_times": ["a search for a fragment's layers with the learned potential PET-MAD (129 atoms): 3,088 s on 16 vCPUs (AMD EPYC).", "anneals by molecular dynamics, and relaxations with a learned potential, and not DFT (126 atoms): 99 s on one shared H100.", "relaxations with a learned potential, and not DFT (126 atoms): 1 s on one shared H100.", "rev-vdW-DF2 relaxation of a slab in our DFT code, 2 runs (126 atoms): 89 to 122 s each on 16 vCPUs (AMD EPYC, Intel Xeon).", "rev-vdW-DF2 single point on a slab in our DFT code, with a search for lower electronic states, 4 runs (126 to 134 atoms): 61 to 525 s each on 16 vCPUs (AMD EPYC, Intel Xeon).", "a search for a fragment's poses with the learned potential PET-MAD (134 atoms): 289 s on 16 vCPUs (AMD EPYC).", "a search for a step's saddles with the learned potential PET-MAD (134 atoms): 2,403 s on 16 vCPUs (AMD EPYC).", "rev-vdW-DF2 search for a saddle and its ends in our DFT code, with the learned potential PET-MAD choosing the steps (134 atoms): 2,121 s on 16 vCPUs (AMD EPYC).", "r²SCAN+rVV10 single point on a slab in our DFT code, with a search for lower electronic states, 2 runs (126 to 134 atoms): 257 to 539 s each on 16 vCPUs (AMD EPYC, Intel Xeon).", "optB88-vdW single point on a slab in our DFT code, with a search for lower electronic states, 2 runs (126 to 134 atoms): 82 to 178 s each on 16 vCPUs (AMD EPYC, Intel Xeon).", "RPBE single point on a slab in our DFT code, with a search for lower electronic states, 2 runs (126 to 134 atoms): 45 to 71 s each on 16 vCPUs (AMD EPYC).", "rev-vdW-DF2 force constants of an adsorbate by finite differences in our DFT code, 2 runs (134 atoms): 449 to 1,036 s each on 16 vCPUs (AMD EPYC, Intel Xeon)."]}